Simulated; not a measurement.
{"formula": "Cs2Pu(PO4)2", "space_group": "P-3m1", "property": "effective masses", "method": {"name": "r²SCAN without spin–orbit coupling or phonons, as the bare bands' conductivity masses, averaged over each edge's carriers at 300 K", "program": "The DFT code and BoltzTraP2 26.3.1", "known_error": "We have no test on magnets or on bands as narrow as its electrons', whose masses depend strongly on the functional, and whose real carriers often hop as small polarons."}, "notes": ["A carrier's mass is the harmonic mean over directions.", "The distance to the next band is the least at one k-point, among the states within 0.1 eV of the edge.", "The masses are averaged over magnetic domains.", "The moments are held in their order, which a real crystal may have lost at 300 K. Another order, even of nearly the same energy, can halve or double a heavy mass.", "Values are capped at 50 mₑ. A heavier mass is only rough, and the interpolation's noise can make it far too light.", "In reality an actinide's 5f bands are much changed by spin–orbit coupling and by correlation, which are left out, so the figures for any edge that is made of them are only a rough guide.", "The remaining notes are on the crystal's structure and ground state.", "A partly filled 5f shell has several states in r²SCAN, and a calculation can end in one that is up to 0.1 eV per atom above the lowest, with another gap and another ranking of the magnetic orders.", "r²SCAN puts the filled 5f levels of plutonium too high and the empty ones too low, so the real gap may be much wider than r²SCAN's, as it was by 1.5 to 2 eV in our tests of three dioxides.", "With spin–orbit coupling a gap in r²SCAN is usually too narrow, so it needn't be nearer the real one than the gap without.", "r²SCAN can choose the wrong magnetic order, or give one to a crystal that really has none."], "caution": "Some of these results are doubtful; see the notes after them.", "structure": {"cell": {"a": 5.714, "c": 9.344}, "sites": [["Cs", "2d", "1/3", "2/3", 0.3318], ["Pu", "1a", 0, 0, 0], ["P", "2d", "1/3", "2/3", 0.8089], ["O", "2d", "1/3", "2/3", 0.6475], ["O", "6i", 0.1863, 0.8137, 0.8662]], "relaxed_in": "r²SCAN", "starting_structure": "a guess, made by putting other elements into another crystal's structure, and relaxing or resizing it with learned potentials"}, "values": {"electron_mass_mₑ": 24, "electron_masses_by_direction_mₑ": {"in the ab plane": 16, "along c": "over 50"}, "electron_density_of_states_mass_mₑ": 16, "effective_density_of_conduction_states_at_300_K_per_cm3": 1.6e+21, "distance_to_the_next_conduction_band_of_its_spin_eV": 0.0, "hole_mass_mₑ": 2.5, "hole_masses_by_direction_mₑ": {"in the ab plane": 1.7, "along c": "over 50"}, "hole_density_of_states_mass_mₑ": 6.6, "effective_density_of_valence_states_at_300_K_per_cm3": 4.2e+20, "distance_to_the_next_valence_band_of_its_spin_eV": 0.12}, "ground_state": {"method": "r²SCAN", "program": "dft", "energy_above_hull_meV_per_atom": 0, "magnetic_order": "antiferromagnetic"}, "notes_on_the_results": {"notes": ["Electrons: 15.9 mₑ in the ab plane and over 1900 along c, with a harmonic mean of 23.8. Their density-of-states mass, with all bands and valleys, is 16.1 mₑ. At the edge's own wavevector, the next band of its spin lies 0.11 eV higher. Among the states within 0.1 eV of the edge, that vertical distance falls to zero.", "Holes: 1.66 mₑ in the ab plane and 2300 along c, with a harmonic mean of 2.49. Their density-of-states mass, with all bands and valleys, is 6.57 mₑ. At the edge's own wavevector, the next band of its spin lies 0.20 eV lower. Among the states within 0.1 eV of the edge, that vertical distance falls to about 0.12 eV.", "HSE06 puts a band edge in another valley, so the masses may differ from these.", "The gap of these bands, 1.51 eV, is well under HSE06's, 3.21, so their edges may be other states than the real ones, or have other shapes.", "The magnetic cell is twice as large as the crystal's primitive cell. That folds the bands, so the next band can be the same one, brought from another wavevector.", "A check of the slopes at some points suggests that the interpolation makes the electrons about 9% too heavy.", "The remaining notes are on the crystal's structure and ground state.", "The crystal's relaxation began in space group P-3 with 13 atoms in the primitive cell, and ended within 0.03 Å of the higher symmetry of space group P-3m1.", "The ground state's moments on plutonium are the spins alone, without the orbital moments that spin–orbit coupling brings. The real moments on plutonium, and their order, may be quite different, or they may vanish.", "In its magnetic order, a distortion shifts atoms by up to 0.01 Å, which is averaged out in the structure that is given."]}, "run_times": {"this_property": ["r²SCAN single point with band energies, 6 runs (26 atoms, 96 k-points, spin-polarised): from 10 min (bands at 1 k-point) to 20 min (bands at 320 k-points) on 16 vCPUs, summing to 76 min.", "BoltzTraP2, band interpolation and Boltzmann transport (26 atoms, 12 bands, 582 irreducible k-points): 7 s on 4 vCPUs (Intel Xeon).", "Together these used 20 vCPU-hours."]}}